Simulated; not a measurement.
{"formula": "MgHgS2", "space_group": "R3m", "property": "quasiparticle band gap", "method": {"name": "G₀W₀ from r²SCAN, without phonons or spin–orbit coupling, but for the values that name the coupling", "program": "dft", "known_error": "In our tests on 16 semiconductors with heavy atoms, none an oxide, G₀W₀ from r²SCAN missed the measured band gap by 0.2 eV on average without spin–orbit coupling, and by 0.13 with it."}, "notes": ["For the gap with spin–orbit coupling, each band edge is moved as the coupling moves it in r²SCAN.", "The DFT code gives the quasiparticle levels, and our own scripts extrapolate them in plane waves and k-points and interpolate them onto a denser mesh of k-points."], "caution": "The crystal's structure or ground state is in some doubt; see the notes after the results.", "values": {"band_gap_eV": 1.93, "gap_type": "direct", "valence_top_at": "Γ", "conduction_bottom_at": "Γ", "least_direct_gap_eV": 1.93, "numerical_error_eV": 0.06, "quasiparticle_weight_at_valence_top": 0.75, "quasiparticle_weight_at_conduction_bottom": 0.79, "gap_between_the_same_states_in_r²SCAN_eV": 1.13, "gap_between_the_same_states_with_bare_exchange_eV": 6.9, "band_gap_with_spin_orbit_eV": 1.9, "least_direct_gap_with_spin_orbit_eV": 1.9}, "structure": {"cell": {"a": 4.107, "c": 19.958}, "sites": [["Mg", "3a", 0, 0, 0], ["Hg", "3a", 0, 0, 0.4967], ["S", "3a", 0, 0, 0.3685], ["S", "3a", 0, 0, 0.8772]], "relaxed_in": "r²SCAN", "starting_structure": "a calculated one from the Alexandria database"}, "ground_state": {"method": "r²SCAN", "program": "dft", "energy_above_hull_meV_per_atom": 40, "band_gap_eV": 1.13, "band_gap_with_spin_orbit_eV": 1.1, "magnetic_order": "none"}, "notes_on_the_results": {"notes": ["On 196 k-points, with the screening and the empty bands cut off at 100 eV, G₀W₀'s gap is an unconverged 1.74 eV. Extrapolating the mesh, from 128 and 196 points, changes that by +0.03 eV. Extrapolating the basis, by runs with harder PAW files and cutoffs of up to 400 eV on a coarser mesh, and by a remainder that is fitted to higher cutoffs in small cells, changes it by +0.16 eV. The numerical error is about ±0.06 eV, mostly from the basis.", "The remaining notes are on the crystal's structure and ground state.", "Another structure of this formula, one from Alexandria in space group Pna2_1, lies 5 meV per atom below the crystal."]}, "run_times": {"this_property": ["G₀W₀@r²SCAN quasiparticle energies with their ground state, 5 runs (4 atoms): from 5 s (4 k-points, 242 bands, 100 eV screening cutoff) to 26 s (4 k-points, 1,786 bands, 400 eV screening cutoff) on 4 vCPUs (AMD EPYC), summing to 73 s.", "G₀W₀@r²SCAN quasiparticle energies with their ground state (4 atoms, 196 k-points, 242 bands, 100 eV screening cutoff): 17 s on 16 vCPUs (AMD EPYC).", "r²SCAN single point with band energies, 2 runs (4 atoms, 108 k-points): 5 s (bands at 1 k-point) and 6 s (bands at 42 k-points) on 4 vCPUs (AMD EPYC).", "r²SCAN+SOC single point with band energies (4 atoms, 108 k-points, with a search for the band edges over many further k-points): 6 s on 16 vCPUs (AMD EPYC).", "Together these used 12 vCPU-minutes."]}}